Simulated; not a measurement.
{"formula": "Ba2CoNbO6", "space_group": "I4/mmm", "property": "Bader charges", "method": {"name": "r²SCAN+U (U = 2.3 eV on Co), with Bader's analysis of the density", "program": "our DFT code", "known_error": "In our tests on over 100 crystals, our DFT code's and VASP's mean charges of an element differed by 0.01 e in the median, and by about 0.3 e at most, in perchlorates, where our DFT code's match a calculation with all the electrons."}, "notes": ["A Bader charge is not an oxidation state: in a salt it's usually smaller, and in an alloy it also counts how the atoms share the space.", "Our own script averages the atoms' charges, and gives any maximum of the density on a bond between two like atoms of a non-metal or metalloid to those atoms.", "The remaining notes are on the crystal's structure and ground state.", "In our tests on oxides, the gap in r²SCAN with a U missed measured ones by 0.5 eV on average, and was about as often too wide as too narrow.", "r²SCAN+U can choose the wrong magnetic order, or give one to a crystal that really has none.", "With a U, an order of the d orbitals can distort a crystal far more than it really does."], "caution": "The crystal's structure or ground state is in some doubt; see the notes after the results.", "structure": {"cell": {"a": 5.812, "c": 7.888}, "sites": [["Ba", "4d", 0, 0.5, 0.25], ["Co", "2a", 0, 0, 0], ["Nb", "2b", 0, 0, 0.5], ["O", "4e", 0, 0, 0.2416], ["O", "8h", 0.259, 0.259, 0]], "relaxed_in": "r²SCAN+U (U = 2.3 eV on Co)", "starting_structure": "a calculated one from the Materials Project"}, "values": {"mean_charges_e": {"Ba": 1.59, "Co": 1.74, "Nb": 2.79, "O": -1.29}, "mean_basin_volumes_Å3": {"Ba": 20.9, "Co": 7.9, "Nb": 8.8, "O": 12.4}}, "ground_state": {"method": "r²SCAN+U", "program": "our DFT code", "energy_above_hull_meV_per_atom": 27, "magnetic_order": "antiferromagnetic", "kind_of_order_is_decided_in_this_method": false}, "notes_on_the_results": {"notes": ["The remaining notes are on the crystal's structure and ground state.", "The crystal's relaxation began in space group Fm-3m with 10 atoms in the primitive cell, and didn't keep that symmetry.", "The crystal lies 27 meV per atom above another structure of this formula, one built by analogy with a form of Ba₂CrNbO₆, in space group P6_3/mmc."]}, "run_times": {"this_property": ["Our DFT code, r²SCAN+U single point with Bader charges (20 atoms, 192 k-points, spin-polarised): 43 s on 16 vCPUs (AMD EPYC)."]}}